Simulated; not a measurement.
{"formula": "NiPS3", "space_group": "R-3", "property": "magnetic ground state among collinear orders", "method": {"name": "r²SCAN+rVV10", "program": "dft", "known_error": "On insulators without a U in our tests, it told rightly whether a magnet has a net moment or is an antiferromagnet in 124 of 135, missed measured ordered moments by 0.4 μB on average, and gave an order to 9 of 22 that really have none. Its competing phases and elements may have used any of our builds. Put on one zero, their energies agreed within 0.13 meV per atom in nine of ten, but about one magnetic run in fifty ended in another state."}, "notes": ["The moments are spins alone, and a site's is that within a sphere whose radius is about 0.4 of its atom's shortest bond.", "Without a U, the gap in r²SCAN+rVV10 of a compound with moments on an open d shell can be several times too narrow."], "caution": "Some of these results are doubtful; see the notes after them.", "structure": {"cell": {"a": 5.807, "c": 19.025}, "sites": [["Ni", "6c", 0, 0, 0.1666], ["P", "6c", 0, 0, 0.4431], ["S", "18f", 0.0001, 0.3424, 0.4198]], "relaxed_in": "r²SCAN+rVV10", "starting_structure": "a calculated one from the Open Quantum Materials Database"}, "values": {"magnetic_order": "antiferromagnetic", "kind_of_order_is_decided_in_this_method": true, "net_moment_μB_per_formula_unit": 0.0, "site_moments_μB": {"Ni": [1.39, -1.39], "S": [0.07, -0.07, 0.0]}, "list_of_orders": [{"order": "the ground state's order (spins opposed in 1/3 of the Ni–Ni pairs at 3.36 Å and none at 6.33 Å)", "energy_meV_per_magnetic_atom": -52}, {"order": "spins opposed in 1/3 of the Ni–Ni pairs at 3.36 Å and all at 6.33 Å", "energy_meV_per_magnetic_atom": -51}, {"order": "spins opposed in all of the Ni–Ni pairs at 3.36 Å and all at 6.33 Å", "energy_meV_per_magnetic_atom": -45}, {"order": "spins opposed in all of the Ni–Ni pairs at 3.36 Å and none at 6.33 Å", "energy_meV_per_magnetic_atom": -42}, {"order": "parallel spins", "energy_meV_per_magnetic_atom": 0}]}, "ground_state": {"method": "r²SCAN+rVV10", "program": "dft", "energy_above_hull_meV_per_atom": 0}, "notes_on_the_results": {"notes": ["By their coarse meshes of k-points, the list's energies can be several meV off.", "Spins are opposed in 1/3 of the Ni–Ni pairs at 3.35 Å. The spins form (101) layers 1.6 to 3.2 Å apart, two up and two down.", "This is the lowest state found from nine collinear starts. The list's distances and energies, per Ni, are from rougher runs with fewer k-points, on the structure relaxed from parallel spins. With the two compared states relaxed and with the full k-points, this state lies 53 meV per Ni below parallel spins. The list leaves out further states, from −4.1 up."]}}